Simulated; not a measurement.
{"formula": "VO2", "space_group": "P-1", "property": "refractive index and optical absorption", "method": {"name": "r²SCAN+U by independent particles, moved to HSE06's gap, without excitons, local fields, phonons or spin–orbit coupling", "program": "dft", "known_error": "We have no test on magnets, and in our tests on 54 other crystals with direct gaps over 1.2 eV, it missed the refractive index measured below the gap by 3% on average."}, "notes": ["HSE06 can hold up moments and open a false gap in a compound that is really a metal, as many with one d electron or a mixed valence are.", "The onsets share the error of HSE06's gap. In our tests on seven magnetic oxides of Ti or V, HSE06's gap was 0.9 to 2.2 eV wider than the measured one.", "The remaining notes are on the crystal's structure and ground state.", "r²SCAN+U can choose the wrong magnetic order, or give one to a crystal that really has none.", "A U can give moments to a compound with one d electron that really has none, as it does the metal SrVO₃, and VO₂, whose ions really pair."], "caution": "Some of these results are doubtful; see the notes after them.", "values": {"refractive_index_at_long_wavelengths": 2.45, "electronic_permittivity": 6.01, "refractive_index_at_589_nm": 2.75, "refractive_index_at_589_nm_by_polarisation": {"at 48° from b": 2.5, "at 21° from a": 2.59, "at 61° from b": 3.1}, "birefringence_at_long_wavelengths": 0.392, "birefringence_at_589_nm": 0.6, "abbe_number": null, "onset_of_direct_absorption_at_1_per_μm_eV": 2.35, "onset_above_band_gap_eV": 0.14, "onset_of_direct_absorption_at_10_per_μm_eV": 2.45, "direct_absorption_at_589_nm_per_μm": 0, "efficiency_of_an_ideal_solar_cell_0.5_μm_thick_by_direct_absorption_percent": 15.1}, "measured": ["Measured on VO2 (P21/c): electronic permittivity 9.7.", "Measured on VO2 (P21/c): electronic permittivity 12 (295 K, infrared micro-transmission).", "Measured on VO2 (P21/c): refractive index 2.51 (at 630 nm)."], "structure": {"cell": {"a": 5.208, "b": 5.362, "c": 7.161, "alpha": 81.48, "beta": 69.97, "gamma": 63.04}, "sites": [["V", "1a", 0, 0, 0], ["V", "2i", 0.2098, 0.5049, 0.6192], ["V", "2i", 0.4094, 0.0164, 0.2268], ["O", "2i", 0.0603, 0.7401, 0.8109], ["O", "2i", 0.1911, 0.1804, 0.777], ["O", "2i", 0.2229, 0.2995, 0.3925], ["O", "2i", 0.3792, 0.7168, 0.4096], ["O", "2i", 0.3921, 0.8261, 0.0184]], "relaxed_in": "r²SCAN+U (U = 1 eV on V)", "starting_structure": "a calculated one from the Alexandria database"}, "ground_state": {"method": "r²SCAN+U", "program": "dft", "energy_above_hull_meV_per_atom": 51, "magnetic_order": "ferromagnetic"}, "notes_on_the_results": {"notes": ["Every transition is moved up by 1.58 eV, which makes the least direct gap 2.23 eV, as in HSE06. The band gap in HSE06 is 2.20 eV, and without phonons nothing is absorbed between the two.", "The transition across r²SCAN+U's least direct gap, at Γ, is forbidden or nearly so: its Kane energy 2|p|²/m is under 0.01 eV. No transition at that point up to 3.0 eV higher has a mean Kane energy of 1 eV.", "Some polarisation reaches 1 per μm at 2.31 eV, and at 2.44 eV all of them do, a spread of 0.13 eV. The first polarisation lies at 55° from a and the last at 36° from a, 87° apart.", "Up to 9 eV, the mean ε₂, smoothed, has peaks of 3.7 at 2.6 eV, 3.4 at 3.4 eV and 6.7 at 6.2 eV.", "The mean index rises by 0.2899 from 656 to 486 nm, for an Abbe number of 6.0, which doesn't count, since the crystal absorbs at or near those wavelengths.", "Sunlight (AM1.5G) offers 10.6 mA/cm² above the band gap of 2.20 eV, of which a film 500 nm thick on a mirror, with no reflection at its front, absorbs 8.7. With only the radiative loss of a perfect absorber with that gap, a film's efficiency would be 15.1%. That is as uncertain as the absorption near the edge.", "The shift exceeds the gap that it corrects, so the strength of the absorption near the edge is uncertain. Where that absorption is strong, the index is uncertain too, even at long wavelengths. In a magnet one shift for all transitions is crude, and those within an ion's own shell, which colour many such crystals, are missing.", "The remaining notes are on the crystal's structure and ground state.", "The crystal lies 51 meV per atom above another structure of this formula, one from our own calculations in space group P2_1/c.", "Another structure of this formula, a measured one (COD 3000344) in space group P2_1/c, lies 42 meV per atom below the crystal."]}, "run_times": {"this_property": ["HSE06 single point with band energies (15 atoms, 48 k-points, bands at 6 k-points, spin-polarised): 77 s on 16 vCPUs (AMD EPYC).", "r²SCAN+U single point with independent-particle optics, 2 runs (15 atoms, 256 k-points, spin-polarised): 67 s (1 k-point for the optics, 44 empty bands) and 21 min (65 empty bands) on 16 vCPUs (AMD EPYC).", "Together these used 6.3 vCPU-hours."]}}